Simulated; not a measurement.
{"formula": "TlMo3O8", "space_group": "C2/m", "property": "electric field gradients and quadrupole couplings", "method": {"name": "r²SCAN+U (U = 2.7 eV on Mo)", "program": "dft", "known_error": "In our tests on 74 crystals, none a known magnet or with a U, 83 quadrupole couplings lay typically 10% from the measured ones, but small ones can be far off, and in four salts with nearly degenerate d orbitals Fe's Mössbauer splittings were mostly 1.6 to 3 times too large."}, "notes": ["The gradients are for atoms at rest. Vzz is the tensor's principal value of largest size. A coupling is the size of eQVzz/h, for the isotope's tabulated quadrupole moment Q (Stone, IAEA, INDC(NDS)-0833, 2021). A site's number counts its element's sites in the structure's order.", "Spin–orbit coupling is left out, which can move the gradients at and beside Tl. In our tests it moved some heavy elements' by next to nothing, and Bi's in Bi₂Se₃ by over half.", "We haven't compared a gradient at Tl with measurement, so the known error doesn't cover it.", "The gradients are those of the magnetic state, whose order, uneven filling of the orbitals or slight distortion can give a site a gradient or an asymmetry that the structure's symmetry forbids. Where it makes a site's atoms differ, the largest is given. An NQR line leaves out the hyperfine field of that order, which would split it.", "The remaining notes are on the crystal's structure and ground state.", "The gap in r²SCAN+U may be too narrow, but a U on Mo or W can also open a gap in a crystal that is really a metal.", "r²SCAN+U can choose the wrong magnetic order, or give one to a crystal that really has none."], "caution": "Some of these results are doubtful; see the notes after them.", "values": {"sites": {"Tl": {"Vzz_1e21_V_per_m2": -8.93, "asymmetry": 0.04}, "Mo1": {"Vzz_1e21_V_per_m2": -1.26, "asymmetry": 0.21, "isotope": "95Mo", "quadrupole_coupling_size_MHz": 0.67, "highest_NQR_line_MHz": 0.199}, "Mo2": {"Vzz_1e21_V_per_m2": -1.6, "asymmetry": 0.55, "isotope": "95Mo", "quadrupole_coupling_size_MHz": 0.853, "highest_NQR_line_MHz": 0.243}, "O1": {"Vzz_1e21_V_per_m2": 3.65, "asymmetry": 0.56, "Vzz_axis": "towards a neighbouring Mo", "isotope": "17O", "quadrupole_coupling_size_MHz": 2.26, "highest_NQR_line_MHz": 0.644}, "O2": {"Vzz_1e21_V_per_m2": -0.6, "asymmetry": 0.94, "Vzz_axis": "along b", "isotope": "17O", "quadrupole_coupling_size_MHz": 0.37, "highest_NQR_line_MHz": 0.099}, "O3": {"Vzz_1e21_V_per_m2": 4.01, "asymmetry": 0.09, "isotope": "17O", "quadrupole_coupling_size_MHz": 2.48, "highest_NQR_line_MHz": 0.744}}}, "structure": {"cell": {"a": 9.557, "b": 5.903, "c": 7.784, "beta": 91.81}, "sites": [["Tl", "2a", 0, 0, 0], ["Mo", "2c", 0, 0, 0.5], ["Mo", "4i", 0.3589, 0, 0.7223], ["O", "4i", 0.2073, 0, 0.5865], ["O", "4i", 0.3151, 0, 0.9353], ["O", "8j", 0.0403, 0.2497, 0.3167]], "relaxed_in": "r²SCAN+U (U = 2.7 eV on Mo)", "starting_structure": "a guess, made by putting other elements into another crystal's structure, and relaxing or resizing it with learned potentials"}, "ground_state": {"method": "r²SCAN+U", "program": "dft", "energy_above_hull_meV_per_atom": 12, "magnetic_order": "antiferromagnetic"}, "notes_on_the_results": {"notes": ["By Löwdin's projections, O1's p orbital along the axis of Vzz holds 1.54 electrons, and the two across it 1.67 each on average; O2's p orbital along the axis of Vzz holds 1.60 electrons, and the two across it 1.56 each on average; O3's p orbital along the axis of Vzz holds 1.55 electrons, and the two across it 1.68 each on average. These counts move charge from anions to cations, so they compare only between sites with like neighbours, and to about 0.03 electron. In our tests an imbalance of under 0.2 electron followed the gradient poorly.", "Where the asymmetry is near 1, Vzz's sign and axis say little.", "The remaining notes are on the crystal's structure and ground state.", "In its magnetic order, a distortion shifts atoms by up to 0.01 Å, which is averaged out in the structure that is given."]}, "run_times": {"this_property": ["r²SCAN+U single point with electric field gradients (24 atoms, 96 k-points, spin-polarised): 76 s on 16 vCPUs (Intel Xeon).", "r²SCAN+U single point (24 atoms, 96 k-points, spin-polarised): 36 s on 16 vCPUs (AMD EPYC).", "Together these used 30 vCPU-minutes."]}}